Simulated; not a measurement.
{"formula": "NiCo5S8", "space_group": "F-43m", "property": "magnetic moments under pressure", "method": {"name": "r²SCAN, from cells of slightly less and more volume with the shape and atoms relaxed, at 0 K", "program": "dft", "known_error": "In our tests of r²SCAN on three strongly magnetic metals, the net moment's fall with pressure was within 12% of the measured one in two of them, but three times too small in YFe₂, and in 29 crystals whose d ln m/d ln V was 1 or more, another meta-GGA found no magnetic order in half, and typically differed by a factor of two in the rest."}, "notes": ["The remaining notes are on the crystal's structure and ground state.", "Without a U, r²SCAN can turn an insulating sulfide or selenide with moments into a metal, as r²SCAN did GaV₄S₈ in our tests, though most such metals had no gap in HSE06 either.", "r²SCAN can give a metal moments that are too large, or that the real one lacks, and can choose the wrong order."], "structure": {"cell": {"a": 9.374}, "sites": [["Ni", "4a", 0, 0, 0], ["Co", "4c", 0.25, 0.25, 0.25], ["Co", "16e", 0.6255, 0.6255, 0.6255], ["S", "16e", 0.3858, 0.3858, 0.3858], ["S", "16e", 0.865, 0.865, 0.865]], "relaxed_in": "r²SCAN", "starting_structure": "a calculated one from the Materials Project"}, "values": {"log_moment_slope_with_log_volume": 3.12, "hydrostatic_bulk_modulus_GPa": 107}, "ground_state": {"method": "r²SCAN", "program": "dft", "energy_above_hull_meV_per_atom": 7, "magnetic_order": "ferrimagnetic"}, "notes_on_the_results": {"notes": ["With 2% less and more volume (steps of 0.02 in ln V), and the shape and atoms relaxed, in the same magnetic order, the pressure changes by +2.22 and −2.05 GPa, which is a bulk modulus of 107 GPa.", "The integral of the spin density's size, which is 0.25 μB per atom, changes by −6.69% when squeezed and by +5.80% when stretched, so d ln m/d ln V is 3.12. The net moment changes by +0.001 and 0.000 μB per formula unit."]}, "run_times": {"this_property": ["r²SCAN relaxation in a fixed cell, 3 runs (14 atoms, 432 k-points, spin-polarised, 3 steps): 21 to 28 s each on 16 vCPUs (AMD EPYC), summing to 73 s."]}}